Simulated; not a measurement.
{"fragment": "SiH3", "formula": "SiH3", "face": "C54-TiSi₂(111)", "about": "Part of a network of reactions for the thermal atomic layer deposition of TiSi2 on itself. The slab was cut from the crystal at rev-vdW-DF2's lattice (a = 4.805, b = 8.267, c = 8.541 Å), and is 6.9 Å thick, with its lowest 42% of atoms held and Si outermost. In rev-vdW-DF2 it had the lowest surface energy of 26 endings of 9 low-index faces that aren't polar, each in its smallest cell, at chemical potentials midway between those of the film's equilibria with its two neighbouring solids. In rev-vdW-DF2's tests of this slab with Cl, CO and an adatom, a finer k-mesh than the energies' moved an energy of adsorption by up to 0.01 eV (1.1%), a wider cell (where the site was the same) by 0.006 eV (0.5%), and more held layers by 0.04 eV (3.5%), where the percentages are of those energies' mean size. The film is taken to be this form of the crystal, though it may grow in another, or be amorphous.", "method": "Plane-wave PAW DFT. rev-vdW-DF2 made the structures and vibrations, from starts that learned potentials proposed, and r²SCAN+rVV10, optB88-vdW and RPBE are single points on those structures. optB88-vdW is close kin to rev-vdW-DF2, so their agreement shows little, and RPBE has no dispersion, so it binds large fragments too weakly. A star marks what is adsorbed. Each fragment is alone in its cell on a clean face, where a film that grows is crowded and rough. Energies are electronic, with no zero-point energy unless they say so. The slab is Ti24Si48, with its lowest 30 atoms held, in a cell of 1.36 nm² by 22.5 Å, with a dipole correction. Its k-mesh is 2×2 shifted for structures and 3×3 for energies, which are extrapolated from a Gaussian smearing of 0.2 eV. Each energy had a search for lower electronic states. rev-vdW-DF2's also tested for a magnet, and the other methods have spin only where it found one. Free molecules and solids were relaxed in rev-vdW-DF2 too, in cells and meshes of their own, and each method has one cutoff for them and the slab. Atoms count as bonded within 1.22 times the sum of their covalent radii plus 0.1 Å, and hollows of different stacking aren't told apart. Wavenumbers are with the slab held still, so by the reduced mass the stretch of a bond to one of its atoms is too low, by up to about half where that atom is much the lighter.", "search": "The learned potential PET-MAD relaxed 32 starts, which were made by docking it at random sites. It then tried 16 changes to the lowest. Another learned potential relaxed 96 more starts. DFT relaxed 4 of the proposed structures.", "known_errors": ["Against 9 binding energies of H, O and small molecules on Ru, Rh and Ir, derived from measurements, the mean absolute error was 0.33 eV (29% of the mean size) in rev-vdW-DF2, 0.49 (43%) in r²SCAN+rVV10, 0.33 (29%) in optB88-vdW and 0.29 (25%) in RPBE. In rev-vdW-DF2, all of them were too strong. RPBE's error is mostly that of NH₃ and two alkanes, which it binds too weakly or not at all. In rev-vdW-DF2, 7 differences between them of over 0.2 eV (0.61 on average) were 25% off, and 100% had the right sign. So rev-vdW-DF2 missed our pass mark (0.2 eV and 25%, with differences under 50% off and 85% right in sign). Trends between faces are barely tested. No measured case had a halogen, a precursor or a large ligand, or was on Mo or a compound.", "A random 75 early fragments were searched again, about three times as hard and from another seed. In rev-vdW-DF2 that found a state over 0.1 eV lower (3% of a mean formation energy) in 6 of them, by at most 0.8 eV. The larger ones among them had had about 50 to 65 starts on PET-MAD, where later ones have 112."], "formation_energy_eV": {"reaction": "SiH4(g) → SiH3* + 0.5 H2(g)", "rev-vdW-DF2": -0.4, "r²SCAN+rVV10": -0.43, "optB88-vdW": -0.35, "RPBE": 0.02, "range": "0.45 eV, 150% of their mean size (0.08 eV without RPBE)", "signs": "too near zero to tell"}, "in_rev-vdW-DF2": {"bonded": "Si to 1 Si and 1 Ti; H to 1 Ti", "bonds_to_the_slab_Å": {"Si1–Si(s)": [2.3], "Si1–Ti(s)": [2.87], "H3–Ti(s)": [1.99]}, "own_bonds_Å": {"Si1–H2": 1.49, "Si1–H3": 1.56, "Si1–H4": 1.49}, "bader_charge_e": -0.1, "bader_charges_e": {"Si1": 1.82, "H2": -0.63, "H3": -0.66, "H4": -0.63}, "work_function_eV": {"clean": 4.68, "with_it": 4.53}, "d_band_centre_of_the_bonded_atoms_when_clean_eV": 1.13, "largest_move_of_a_slab_atom_Å": 0.35, "wavenumbers_cm-1": "67 148 300 319 434 525 748 882 1099 1694 2140 2158", "poses_and_their_eV_above_it_on_the_structures_mesh": [["Si to 1 Si and 1 Ti; H to 1 Ti", 0.0], ["Si to 1 Si and 1 Ti; H to 1 Ti", 0.03]], "structure_Å": "Si1 0.00 0.00 1.79; H2 0.94 -0.80 2.63; H3 0.97 0.96 1.03; H4 -0.88 0.88 2.61; Ti(s) 0.60 0.76 -0.91; Si(s) -0.99 -1.20 0.09"}, "run_times": ["a search for a fragment's poses with the learned potential PET-MAD (76 atoms): 189 s on 16 vCPUs (AMD EPYC).", "relaxations with a learned potential, and not DFT (76 atoms): 7 s on one shared H100.", "rev-vdW-DF2 relaxation of a slab, 5 runs (72 to 76 atoms): 25 to 151 s each on 16 vCPUs (AMD EPYC).", "rev-vdW-DF2 single point on a slab, with a search for lower electronic states, 3 runs (72 to 76 atoms): 15 to 392 s each on 16 vCPUs (AMD EPYC).", "r²SCAN+rVV10 single point on a slab, with a search for lower electronic states, 2 runs (72 to 76 atoms): 68 to 141 s each on 16 vCPUs (AMD EPYC, Intel Xeon).", "optB88-vdW single point on a slab, with a search for lower electronic states, 2 runs (72 to 76 atoms): 23 to 39 s each on 16 vCPUs (AMD EPYC).", "RPBE single point on a slab, with a search for lower electronic states, 2 runs (72 to 76 atoms): 31 to 35 s each on 16 vCPUs (AMD EPYC).", "rev-vdW-DF2 force constants of an adsorbate by finite differences in the DFT code (76 atoms): 347 s on 16 vCPUs (AMD EPYC)."]}